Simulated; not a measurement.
{"formula": "K3MnO4", "space_group": "I-42m", "property": "magnetic ordering temperature, exchange couplings and magnons", "method": {"name": "r²SCAN+U (U = 1.7 eV on Mn) fit to collinear orders' energies, with a classical Monte Carlo", "program": "The DFT code and UppASD 6.0.2", "known_error": "On oxides and fluorides with a U it was mostly too low, and came within a quarter of the measured ordering temperature for 7 of 9 in our first test but only 1 of 11 in a second, where it gave 0.1 to 2 times the measured one, and it was far too high for a ferromagnetic iodide."}, "notes": ["The couplings are from the energies of collinear orders, with the relaxed crystal held. 14 runs were made, in cells of up to 32 atoms. The k-meshes have 16 to 36 points.", "The magnons are from linear spin-wave theory without anisotropy.", "The Curie–Weiss temperature is much rougher than an ordering temperature, and can have the wrong sign where couplings compete.", "A coupling's neighbours are the number of such pairs that an atom of its first site has, on average.", "With the same couplings, quantum spins S would have mean-field and Curie–Weiss temperatures (S + 1)/S times as large as these classical ones.", "With a U the couplings and magnons may still be too strong. Classical spins order too low, which can hide that in the temperature.", "The remaining notes are on the crystal's structure and ground state.", "A real form can lie above another if it is made at high pressure or temperature. DFT can also misrank two forms, as r²SCAN puts rutile above anatase, and hcp Co above bcc.", "In our tests on oxides, the gap in r²SCAN with a U missed measured ones by 0.5 eV on average, and was about as often too wide as too narrow.", "r²SCAN+U can choose the wrong magnetic order, or give one to a crystal that really has none."], "caution": "The crystal's structure or ground state is in some doubt; see the notes after the results.", "values": {"neel_temperature_K": 1.7, "mean_field_temperature_K": 2.4, "curie_weiss_temperature_K": -4.4, "model_keeps_the_order": true, "magnon_bandwidth_meV": 0.82, "fastest_magnon_speed_km_per_s": 0.43, "slowest_magnon_speed_km_per_s": 0.3, "mean_spins_with_what_they_induce_μB": {"Mn": 2.0}, "chief_couplings": [{"pair": "Mn–Mn", "distance_Å": 5.75, "neighbours": 8, "spins": "opposed", "J_meV": -0.11}, {"pair": "Mn–Mn", "distance_Å": 6.5, "neighbours": 4, "spins": "parallel", "J_meV": -0.05}, {"pair": "Mn–Mn", "distance_Å": 6.92, "neighbours": 2, "spins": "parallel", "J_meV": -0.01}, {"pair": "Mn–Mn", "distance_Å": 9.19, "neighbours": 4, "spins": "parallel", "J_meV": 0.0}]}, "structure": {"cell": {"a": 6.497, "c": 6.925}, "sites": [["K", "2a", 0, 0, 0], ["K", "4d", 0, 0.5, 0.25], ["Mn", "2b", 0, 0, 0.5], ["O", "8i", 0.1516, 0.1516, 0.3599]], "relaxed_in": "r²SCAN+U (U = 1.7 eV on Mn)", "starting_structure": "a calculated one from the Materials Project"}, "ground_state": {"method": "r²SCAN+U", "program": "dft", "energy_above_hull_meV_per_atom": 67, "magnetic_order": "antiferromagnetic"}, "notes_on_the_results": {"notes": ["They are fitted to E = −Σ J e·e over pairs of unit vectors, so a positive J favours parallel spins. There are 4 couplings, out to 9.2 Å, which take in those of longer bonds. The fit misses the energies by 0.00 meV per spin, where those energies span 0.88 meV per spin.", "All of one atom's couplings add up to: Mn +0.62 meV. In such a sum each counts as positive where it favours this order. In the model, parallel spins lie 0.88 meV per spin above this order, with the structure held.", "In the model this order is stable against every small turn, so no spiral, canting or other order lies lower.", "The remaining notes are on the crystal's structure and ground state.", "The crystal lies 67 meV per atom above another structure of this formula, one built by analogy with a form of K₃CrO₄, in space group Pnma."]}, "run_times": {"this_property": ["r²SCAN+U single point, 14 runs (spin-polarised): from 20 s (16 atoms, 36 k-points) to 68 s (32 atoms, 18 k-points) on 4 vCPUs (AMD EPYC), summing to 8.8 min.", "UppASD, classical Heisenberg Monte Carlo temperature scan with the model's ground state and spin waves (2 spins and 18 couplings per cell, supercells of some thousands of spins): 17 s on 16 vCPUs (AMD EPYC).", "Together these used 40 vCPU-minutes."]}}